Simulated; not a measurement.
{"formula": "Cs2Ni3S4", "space_group": "Fmmm", "property": "spin–orbit splittings at the band edges", "method": {"name": "r²SCAN with spin–orbit coupling", "program": "dft", "known_error": "In our tests on 11 semiconductors with no atom heavier than tellurium, r²SCAN's split-off energies were typically 5% under the measured ones (in Carrier and Wei, arXiv:cond-mat/0403409), while its gaps are usually too narrow, and its spin splittings have had only one test against measurement (Sakano et al., arXiv:1205.3005)."}, "notes": ["The bands, and so the gap, were made self-consistent with spin–orbit coupling, with no atom moved.", "The crystal has an inversion, which with time reversal keeps every level twofold, so no band's spins are split.", "Coordinates of k are in the reciprocal axes of the conventional cell.", "The remaining notes are on the crystal's structure and ground state.", "The gap in r²SCAN is typically 20 to 30% too narrow, by our tests."], "structure": {"cell": {"a": 5.916, "b": 10.046, "c": 14.872}, "sites": [["Cs", "8i", 0, 0, 0.337], ["Ni", "4a", 0, 0, 0], ["Ni", "8e", 0.25, 0.25, 0], ["S", "16m", 0, 0.1676, 0.0953]], "relaxed_in": "r²SCAN", "starting_structure": "a calculated one from the Materials Project"}, "values": {"r²SCAN_gap_without_the_coupling_eV": 1.15, "r²SCAN_gap_with_the_coupling_eV": 1.14, "valence_top_at": "near k = (0.68, 0, 0.04)", "conduction_bottom_at": "near k = (0.39, 0.01, 0.95)", "valence_spin_splitting_meV": 0, "valence_spin_splitting_coefficient_α_eV_Å": 0, "conduction_spin_splitting_meV": 0, "conduction_spin_splitting_coefficient_α_eV_Å": 0}, "ground_state": {"method": "r²SCAN", "program": "dft", "energy_above_hull_meV_per_atom": 0, "magnetic_order": "none"}, "notes_on_the_results": {"notes": ["Without the coupling, neither edge is a threefold level that lies clear of the other bands, so no split-off energy is given."]}, "run_times": {"this_property": ["r²SCAN+SOC single point with band energies (9 atoms, 48 k-points, with a search for the band edges over many further k-points): 13 s on 16 vCPUs (AMD EPYC)."]}}